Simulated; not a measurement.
{"series": "A free film of a compound in the phase non-polar orthorhombic (Pbcn) with (010) faces, 5 layers of cations thick, at its crystal's own lattice, bare", "what_changes": "the compound", "about": "These values are gathered from the members' own records, and the series may have further members that aren't given here. A pair of members is compared in the methods that have both. The methods disagree on it if two put it in opposite orders, each by more than any stated margin, and it's otherwise too close to tell if one is within that margin. Signs are counted likewise. A percentage is null where the mean size is within the margin. Agreement between methods doesn't show that they're right.", "quantities": [{"quantity": "the mean surface energy of its two faces, in J/m²", "methods_and_checks": ["Single points, in VASP unless another code is named, on r²SCAN+rVV10 structures that the learned potential PET-MAD searched, at 0 K with static nuclei. One-shot HSE06 is HSE06's energy and levels on r²SCAN+rVV10's orbitals, without self-consistency. r²SCAN+rVV10's bare surface energies, as means over Wulff shapes, against 17 measured on oxides, nearly all by calorimetry on powders: 28% off on average (our mark is 25%), and 7 are too large in size; the changes between them are 79% off (mark 50%), and 37 of 49 go the right way. This missed our marks. The measurements disagree too: monoclinic ZrO2 has 3.45 J/m² by its heat of solution (Radha et al., 2009), and 1.93 by that of adsorbing water (Drazin and Castro, 2015). r²SCAN+rVV10's shifts of the outer atoms, against 18 from diffraction on TiO2, Al2O3, MgO and ZnO: 64% off on average (our mark is 40%), and 12 are too large in size; 16 of 18 have the right sign. This missed our marks. A search with twice the effort, from another seed, found a lower form, by over 0.02 J/m², in 0 of 40 bare films that keep their phase. The largest gain was 0.00 J/m², or 0% of their mean surface energy. The records give the forms so found, but a film with no such start may have missed as much."], "members": [{"member": "HfO2", "r²SCAN+rVV10": 1.744, "r²SCAN": 1.533, "PBEsol": 1.422, "LDA": 1.626, "one-shot HSE06": 1.417, "HSE06": 1.414}, {"member": "Hf0.5Zr0.5O2", "r²SCAN+rVV10": 1.595, "r²SCAN": 1.391, "PBEsol": 1.299, "LDA": 1.508, "one-shot HSE06": 1.302, "HSE06": 1.301}], "agreement": {"margin": 0.02, "all methods": {"on_each_member's_sign": {"agree": 2, "disagree": 0}, "on_each_pair's_order": {"agree": 1, "disagree": 0}}, "r²SCAN against r²SCAN+rVV10": {"on_each_member's_sign": {"agree": 2, "disagree": 0}, "on_each_pair's_order": {"agree": 1, "disagree": 0}, "mean_difference": -0.208, "mean_absolute_difference_as_percent_of_the_mean_size": 12.4, "mean_absolute_difference_in_changes_between_members_as_percent_of_their_mean_size": 4.7}, "PBEsol against r²SCAN+rVV10": {"on_each_member's_sign": {"agree": 2, "disagree": 0}, "on_each_pair's_order": {"agree": 1, "disagree": 0}, "mean_difference": -0.309, "mean_absolute_difference_as_percent_of_the_mean_size": 18.5, "mean_absolute_difference_in_changes_between_members_as_percent_of_their_mean_size": 17.4}, "LDA against r²SCAN+rVV10": {"on_each_member's_sign": {"agree": 2, "disagree": 0}, "on_each_pair's_order": {"agree": 1, "disagree": 0}, "mean_difference": -0.103, "mean_absolute_difference_as_percent_of_the_mean_size": 6.1, "mean_absolute_difference_in_changes_between_members_as_percent_of_their_mean_size": 20.8}, "one-shot HSE06 against r²SCAN+rVV10": {"on_each_member's_sign": {"agree": 2, "disagree": 0}, "on_each_pair's_order": {"agree": 1, "disagree": 0}, "mean_difference": -0.31, "mean_absolute_difference_as_percent_of_the_mean_size": 18.6, "mean_absolute_difference_in_changes_between_members_as_percent_of_their_mean_size": 22.8}, "HSE06 against r²SCAN+rVV10": {"on_each_member's_sign": {"agree": 2, "disagree": 0}, "on_each_pair's_order": {"agree": 1, "disagree": 0}, "mean_difference": -0.312, "mean_absolute_difference_as_percent_of_the_mean_size": 18.7, "mean_absolute_difference_in_changes_between_members_as_percent_of_their_mean_size": 24.2}}}, {"quantity": "the film's energy over the compound's usual crystal, in meV per cation", "methods_and_checks": ["Single points, in VASP unless another code is named, on r²SCAN+rVV10 structures that the learned potential PET-MAD searched, at 0 K with static nuclei. One-shot HSE06 is HSE06's energy and levels on r²SCAN+rVV10's orbitals, without self-consistency. r²SCAN+rVV10's bare surface energies, as means over Wulff shapes, against 17 measured on oxides, nearly all by calorimetry on powders: 28% off on average (our mark is 25%), and 7 are too large in size; the changes between them are 79% off (mark 50%), and 37 of 49 go the right way. This missed our marks. The measurements disagree too: monoclinic ZrO2 has 3.45 J/m² by its heat of solution (Radha et al., 2009), and 1.93 by that of adsorbing water (Drazin and Castro, 2015). r²SCAN+rVV10's shifts of the outer atoms, against 18 from diffraction on TiO2, Al2O3, MgO and ZnO: 64% off on average (our mark is 40%), and 12 are too large in size; 16 of 18 have the right sign. This missed our marks. A search with twice the effort, from another seed, found a lower form, by over 0.02 J/m², in 0 of 40 bare films that keep their phase. The largest gain was 0.00 J/m², or 0% of their mean surface energy. The records give the forms so found, but a film with no such start may have missed as much."], "members": [{"member": "HfO2", "r²SCAN+rVV10": 675.6, "r²SCAN": 580.8, "PBEsol": 585.7, "LDA": 702.4, "one-shot HSE06": 516.4, "HSE06": 515.5}, {"member": "Hf0.5Zr0.5O2", "r²SCAN+rVV10": 645.1, "r²SCAN": 555.2, "PBEsol": 564.2, "LDA": 679.7, "one-shot HSE06": 501.2, "HSE06": 502.7}], "agreement": {"margin": 3.0, "all methods": {"on_each_member's_sign": {"agree": 2, "disagree": 0}, "on_each_pair's_order": {"agree": 1, "disagree": 0}}, "r²SCAN against r²SCAN+rVV10": {"on_each_member's_sign": {"agree": 2, "disagree": 0}, "on_each_pair's_order": {"agree": 1, "disagree": 0}, "mean_difference": -92.4, "mean_absolute_difference_as_percent_of_the_mean_size": 14.0, "mean_absolute_difference_in_changes_between_members_as_percent_of_their_mean_size": 16.1}, "PBEsol against r²SCAN+rVV10": {"on_each_member's_sign": {"agree": 2, "disagree": 0}, "on_each_pair's_order": {"agree": 1, "disagree": 0}, "mean_difference": -85.4, "mean_absolute_difference_as_percent_of_the_mean_size": 12.9, "mean_absolute_difference_in_changes_between_members_as_percent_of_their_mean_size": 29.5}, "LDA against r²SCAN+rVV10": {"on_each_member's_sign": {"agree": 2, "disagree": 0}, "on_each_pair's_order": {"agree": 1, "disagree": 0}, "mean_difference": 30.7, "mean_absolute_difference_as_percent_of_the_mean_size": 4.6, "mean_absolute_difference_in_changes_between_members_as_percent_of_their_mean_size": 25.6}, "one-shot HSE06 against r²SCAN+rVV10": {"on_each_member's_sign": {"agree": 2, "disagree": 0}, "on_each_pair's_order": {"agree": 1, "disagree": 0}, "mean_difference": -152.0, "mean_absolute_difference_as_percent_of_the_mean_size": 22.9, "mean_absolute_difference_in_changes_between_members_as_percent_of_their_mean_size": 50.2}, "HSE06 against r²SCAN+rVV10": {"on_each_member's_sign": {"agree": 2, "disagree": 0}, "on_each_pair's_order": {"agree": 1, "disagree": 0}, "mean_difference": -151.0, "mean_absolute_difference_as_percent_of_the_mean_size": 22.9, "mean_absolute_difference_in_changes_between_members_as_percent_of_their_mean_size": 58.0}}}, {"quantity": "the film's gap, in eV", "methods_and_checks": ["Single points, in VASP unless another code is named, on r²SCAN+rVV10 structures that the learned potential PET-MAD searched, at 0 K with static nuclei. One-shot HSE06 is HSE06's energy and levels on r²SCAN+rVV10's orbitals, without self-consistency. The crystals' ionisation energies in HSE06, one-shot or self-consistent, against 9 from photoemission on oxides and GaN: 7% off on average (our mark is 10%), and 3 are too large in size; the changes between them are 71% off (mark 50%), and 24 of 27 go the right way. This missed our marks. A search with twice the effort, from another seed, found a lower form, by over 0.02 J/m², in 0 of 40 bare films that keep their phase. The largest gain was 0.00 J/m², or 0% of their mean surface energy. The records give the forms so found, but a film with no such start may have missed as much. One-shot gaps are wider than self-consistent ones by 10% in TiO2, 32% in CeO2, and within 5% of them in our other compounds that had both."], "members": [{"member": "HfO2", "r²SCAN+rVV10": 4.65, "one-shot HSE06": 5.9, "HSE06": 5.78}, {"member": "Hf0.5Zr0.5O2", "r²SCAN+rVV10": 4.23, "one-shot HSE06": 5.45, "HSE06": 5.34}], "agreement": {"margin": 0.05, "all methods": {"on_each_member's_sign": {"agree": 2, "disagree": 0}, "on_each_pair's_order": {"agree": 1, "disagree": 0}}, "one-shot HSE06 against r²SCAN+rVV10": {"on_each_member's_sign": {"agree": 2, "disagree": 0}, "on_each_pair's_order": {"agree": 1, "disagree": 0}, "mean_difference": 1.23, "mean_absolute_difference_as_percent_of_the_mean_size": 27.8, "mean_absolute_difference_in_changes_between_members_as_percent_of_their_mean_size": 7.1}, "HSE06 against r²SCAN+rVV10": {"on_each_member's_sign": {"agree": 2, "disagree": 0}, "on_each_pair's_order": {"agree": 1, "disagree": 0}, "mean_difference": 1.12, "mean_absolute_difference_as_percent_of_the_mean_size": 25.2, "mean_absolute_difference_in_changes_between_members_as_percent_of_their_mean_size": 4.8}}}, {"quantity": "the crystal's ionisation energy through the film's faces, as their mean, in eV", "methods_and_checks": ["Single points, in VASP unless another code is named, on r²SCAN+rVV10 structures that the learned potential PET-MAD searched, at 0 K with static nuclei. One-shot HSE06 is HSE06's energy and levels on r²SCAN+rVV10's orbitals, without self-consistency. The crystals' ionisation energies in HSE06, one-shot or self-consistent, against 9 from photoemission on oxides and GaN: 7% off on average (our mark is 10%), and 3 are too large in size; the changes between them are 71% off (mark 50%), and 24 of 27 go the right way. This missed our marks. A search with twice the effort, from another seed, found a lower form, by over 0.02 J/m², in 0 of 40 bare films that keep their phase. The largest gain was 0.00 J/m², or 0% of their mean surface energy. The records give the forms so found, but a film with no such start may have missed as much. One-shot gaps are wider than self-consistent ones by 10% in TiO2, 32% in CeO2, and within 5% of them in our other compounds that had both."], "members": [{"member": "HfO2", "r²SCAN+rVV10": 7.83, "one-shot HSE06": 8.58, "HSE06": 8.55}, {"member": "Hf0.5Zr0.5O2", "r²SCAN+rVV10": 7.85, "one-shot HSE06": 8.61, "HSE06": 8.6}], "agreement": {"margin": 0.05, "all methods": {"on_each_member's_sign": {"agree": 2, "disagree": 0}, "on_each_pair's_order": {"agree": 0, "disagree": 0, "too_close_to_tell": 1}}, "one-shot HSE06 against r²SCAN+rVV10": {"on_each_member's_sign": {"agree": 2, "disagree": 0}, "on_each_pair's_order": {"agree": 0, "disagree": 0, "too_close_to_tell": 1}, "mean_difference": 0.755, "mean_absolute_difference_as_percent_of_the_mean_size": 9.6, "mean_absolute_difference_in_changes_between_members_as_percent_of_their_mean_size": null}, "HSE06 against r²SCAN+rVV10": {"on_each_member's_sign": {"agree": 2, "disagree": 0}, "on_each_pair's_order": {"agree": 0, "disagree": 0, "too_close_to_tell": 1}, "mean_difference": 0.735, "mean_absolute_difference_as_percent_of_the_mean_size": 9.4, "mean_absolute_difference_in_changes_between_members_as_percent_of_their_mean_size": null}}}, {"quantity": "the mean surface stress, in N/m", "methods_and_checks": ["Single points, in VASP unless another code is named, on r²SCAN+rVV10 structures that the learned potential PET-MAD searched, at 0 K with static nuclei. One-shot HSE06 is HSE06's energy and levels on r²SCAN+rVV10's orbitals, without self-consistency. It hasn't been checked against measurements. A search with twice the effort, from another seed, found a lower form, by over 0.02 J/m², in 0 of 40 bare films that keep their phase. The largest gain was 0.00 J/m², or 0% of their mean surface energy. The records give the forms so found, but a film with no such start may have missed as much."], "members": [{"member": "HfO2", "r²SCAN+rVV10": 2.24}, {"member": "Hf0.5Zr0.5O2", "r²SCAN+rVV10": 2.22}]}]}